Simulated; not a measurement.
{"series": "Reduction of Mo(VI) with n × fluoride, at a net charge of 0, to Mo(V), with no proton", "what_changes": "the number of ligands, n", "about": "These values are gathered from the members' own records, and the series may have further members that aren't given here. A pair of members is compared in the methods that have both. The methods disagree on it if two put it in opposite orders, each by more than any stated margin, and it's otherwise too close to tell if one is within that margin. Signs are counted likewise. A percentage is null where the mean size is within the margin. Agreement between methods doesn't show that they're right.", "quantities": [{"quantity": "standard potential against the hydrogen electrode, in V, with 12 outer waters", "methods_and_checks": ["Single points in def2-TZVPD and SMD water, with any CCSD(T) in a local approximation (DLPNO) and near its basis limit, on B3LYP-D4's structures and vibrations of the lowest forms that a learned potential proposed, at 25 °C. Any CCSD(T) has ωB97M-V's outer waters. All methods share their arrangements, which scatter by about 6 kJ/mol a solute, so small differences between members may be chance. Against 76 potentials that were measured, or follow from measured constants, ωB97M-V's values with 12 outer waters were 0.20 V off on average (34% of their mean size), with a mean error of +0.12. The other methods' average misses were: PBE0-D3(BJ) 0.19, r²SCAN-D4 0.31, CCSD(T) 0.08 (on 12). Between like-charged cases that differ only in the ion or the ligand, the 104 changes were off by 35% of their measured mean size, and 96% of the 83 of 0.2 V or more had the right sign. Within one oxidation state, the 46 changes were off by 14% of their measured mean size, and 100% of the 35 of 0.2 V or more had the right sign. The check of ωB97M-V, whose marks were 0.3 V, 50% and 85%, was passed."], "members": [{"member": "n = 1", "note": "[MoO₂F(OH)(H₂O)₂] + e⁻ ⇌ [MoOF(OH)₃(H₂O)]⁻.", "ωB97M-V": 0.06, "PBE0-D3(BJ)": -0.07, "r²SCAN-D4": -0.39}, {"member": "n = 2", "note": "[MoO₂F₂(H₂O)₂] + e⁻ ⇌ [MoOF₂(OH)₂]⁻ + H₂O.", "ωB97M-V": 0.11, "PBE0-D3(BJ)": 0.18, "r²SCAN-D4": -0.3}, {"member": "n = 3", "note": "[MoOF₃(OH)(H₂O)] + e⁻ ⇌ [MoOF₃(OH)(H₂O)]⁻. Its record lists a doubt.", "ωB97M-V": 0.88, "PBE0-D3(BJ)": 0.73, "r²SCAN-D4": 0.34}, {"member": "n = 4", "note": "[MoOF₄(H₂O)] + e⁻ ⇌ [MoOF₄(H₂O)]⁻.", "ωB97M-V": 1.39, "PBE0-D3(BJ)": 1.2, "r²SCAN-D4": 0.81}], "agreement": {"margin": 0.05, "all methods": {"on_each_member's_sign": {"agree": 2, "disagree": 2}, "on_each_pair's_order": {"agree": 5, "disagree": 0, "too_close_to_tell": 1}}, "PBE0-D3(BJ) against ωB97M-V": {"on_each_member's_sign": {"agree": 3, "disagree": 1}, "on_each_pair's_order": {"agree": 5, "disagree": 0, "too_close_to_tell": 1}, "mean_difference": -0.1, "mean_absolute_difference_as_percent_of_the_mean_size": 22.1, "mean_absolute_difference_in_changes_between_members_as_percent_of_their_mean_size": 16.8}, "r²SCAN-D4 against ωB97M-V": {"on_each_member's_sign": {"agree": 2, "disagree": 2}, "on_each_pair's_order": {"agree": 5, "disagree": 0, "too_close_to_tell": 1}, "mean_difference": -0.495, "mean_absolute_difference_as_percent_of_the_mean_size": 81.1, "mean_absolute_difference_in_changes_between_members_as_percent_of_their_mean_size": 12.6}}}, {"quantity": "standard potential against the hydrogen electrode, in V, with no outer waters", "methods_and_checks": ["Single points in def2-TZVPD and SMD water, with any CCSD(T) in a local approximation (DLPNO) and near its basis limit, on B3LYP-D4's structures and vibrations of the lowest forms that a learned potential proposed, at 25 °C. Each species' form was chosen by ωB97M-V, allowing for outer waters, and so needn't be its lowest without them, or in another method. Against 76 potentials that were measured, or follow from measured constants, ωB97M-V's values with no outer waters were 0.47 V off on average (83% of their mean size), with a mean error of +0.43. The other methods' average misses were: PBE0-D3(BJ) 0.36, r²SCAN-D4 0.27, LC-ωPBE-D3(BJ) 0.44, CCSD(T) 0.29 (on 12). Between like-charged cases that differ only in the ion or the ligand, the 104 changes were off by 29% of their measured mean size, and 99% of the 83 of 0.2 V or more had the right sign. Within one oxidation state, the 46 changes were off by 18% of their measured mean size, and 100% of the 35 of 0.2 V or more had the right sign. The check of ωB97M-V, whose marks were 0.3 V, 50% and 85%, was missed."], "members": [{"member": "n = 1", "note": "[MoO₂F(OH)(H₂O)₂] + e⁻ ⇌ [MoOF(OH)₃(H₂O)]⁻.", "ωB97M-V": 0.09, "PBE0-D3(BJ)": -0.18, "r²SCAN-D4": -0.48, "LC-ωPBE-D3(BJ)": 0.02}, {"member": "n = 2", "note": "[MoO₂F₂(H₂O)₂] + e⁻ ⇌ [MoOF₂(OH)₂]⁻ + H₂O.", "ωB97M-V": 0.35, "PBE0-D3(BJ)": 0.14, "r²SCAN-D4": -0.22, "LC-ωPBE-D3(BJ)": 0.3}, {"member": "n = 3", "note": "[MoOF₃(OH)(H₂O)] + e⁻ ⇌ [MoOF₃(OH)(H₂O)]⁻. Its record lists a doubt.", "ωB97M-V": 0.89, "PBE0-D3(BJ)": 0.58, "r²SCAN-D4": 0.2, "LC-ωPBE-D3(BJ)": 0.8}, {"member": "n = 4", "note": "[MoOF₄(H₂O)] + e⁻ ⇌ [MoOF₄(H₂O)]⁻.", "ωB97M-V": 1.23, "PBE0-D3(BJ)": 0.92, "r²SCAN-D4": 0.52, "LC-ωPBE-D3(BJ)": 1.12}, {"member": "n = 5", "note": "[MoOF₄(HF)] + e⁻ ⇌ [MoF₅(OH)]⁻.", "ωB97M-V": 1.05, "PBE0-D3(BJ)": 0.79, "r²SCAN-D4": 0.5, "LC-ωPBE-D3(BJ)": 1.01}], "agreement": {"margin": 0.05, "all methods": {"on_each_member's_sign": {"agree": 3, "disagree": 2}, "on_each_pair's_order": {"agree": 9, "disagree": 0, "too_close_to_tell": 1}}, "PBE0-D3(BJ) against ωB97M-V": {"on_each_member's_sign": {"agree": 4, "disagree": 1}, "on_each_pair's_order": {"agree": 10, "disagree": 0}, "mean_difference": -0.272, "mean_absolute_difference_as_percent_of_the_mean_size": 37.7, "mean_absolute_difference_in_changes_between_members_as_percent_of_their_mean_size": 8.4}, "r²SCAN-D4 against ωB97M-V": {"on_each_member's_sign": {"agree": 3, "disagree": 2}, "on_each_pair's_order": {"agree": 9, "disagree": 0, "too_close_to_tell": 1}, "mean_difference": -0.618, "mean_absolute_difference_as_percent_of_the_mean_size": 85.6, "mean_absolute_difference_in_changes_between_members_as_percent_of_their_mean_size": 14.8}, "LC-ωPBE-D3(BJ) against ωB97M-V": {"on_each_member's_sign": {"agree": 4, "disagree": 0, "too_close_to_tell": 1}, "on_each_pair's_order": {"agree": 10, "disagree": 0}, "mean_difference": -0.072, "mean_absolute_difference_as_percent_of_the_mean_size": 10.0, "mean_absolute_difference_in_changes_between_members_as_percent_of_their_mean_size": 6.0}}}]}